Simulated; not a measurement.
{"formula": "AgGa(IO3)4", "space_group": "P-1", "property": "Bader charges", "method": {"name": "r²SCAN+rVV10, with Bader's analysis of the density", "program": "our DFT code", "known_error": "In our tests on over 100 crystals, our DFT code's and VASP's mean charges of an element differed by 0.01 e in the median, and by about 0.3 e at most, in perchlorates, where our DFT code's match a calculation with all the electrons."}, "notes": ["Sites are numbered by element in the order of the structure's list, and are given only where an element's atoms differ by 0.05 e or more.", "A Bader charge is not an oxidation state: in a salt it's usually smaller, and in an alloy it also counts how the atoms share the space.", "Our own script averages the atoms' charges, and gives any maximum of the density on a bond between two like atoms of a non-metal or metalloid to those atoms.", "The values leave out spin–orbit coupling.", "The remaining notes are on the crystal's structure and ground state.", "r²SCAN+rVV10 puts Cu's and Ag's filled d levels too high, so such a compound's gap is typically 0.8 to 1.5 eV too narrow, and can close.", "With spin–orbit coupling a gap in r²SCAN+rVV10 is usually too narrow, so it needn't be nearer the real one than the gap without."], "caution": "The crystal's structure or ground state is in some doubt; see the notes after the results.", "structure": {"cell": {"a": 7.045, "b": 7.531, "c": 9.973, "alpha": 87.41, "beta": 78.02, "gamma": 79.03}, "sites": [["Ag", "2i", 0.1013, 0.3585, 0.0753], ["Ga", "2i", 0.4218, 0.4919, 0.7771], ["I", "2i", 0.1595, 0.1854, 0.7433], ["I", "2i", 0.2391, 0.7269, 0.4888], ["I", "2i", 0.2916, 0.2241, 0.3527], ["I", "2i", 0.3478, 0.8376, 0.0115], ["O", "2i", 0.0643, 0.2109, 0.2986], ["O", "2i", 0.0954, 0.783, 0.2708], ["O", "2i", 0.1182, 0.1079, 0.9217], ["O", "2i", 0.1633, 0.4208, 0.79], ["O", "2i", 0.1859, 0.3466, 0.5123], ["O", "2i", 0.218, 0.966, 0.5121], ["O", "2i", 0.2651, 0.6843, 0.9069], ["O", "2i", 0.3304, 0.4252, 0.2417], ["O", "2i", 0.3831, 0.6631, 0.6238], ["O", "2i", 0.4559, 0.3306, 0.9345], ["O", "2i", 0.4588, 0.7121, 0.3485], ["O", "2i", 0.4796, 0.0708, 0.1249]], "relaxed_in": "r²SCAN+rVV10", "starting_structure": "a measured one from the Crystallography Open Database"}, "values": {"mean_charges_e": {"Ag": 0.75, "Ga": 2.08, "I": 2.72, "O": -1.14}, "charges_of_unlike_sites_e": {"I1": 2.67, "I2": 2.76, "I3": 2.7, "I4": 2.75, "O1": -1.1, "O2": -1.09, "O3": -1.11, "O4": -1.14, "O5": -1.13, "O6": -1.13, "O7": -1.16, "O8": -1.17, "O9": -1.2, "O10": -1.17, "O11": -1.18, "O12": -1.14}, "mean_basin_volumes_Å3": {"Ag": 17.8, "Ga": 6.8, "I": 15.9, "O": 13.8}}, "ground_state": {"method": "r²SCAN+rVV10", "program": "our DFT code", "energy_above_hull_meV_per_atom": 0, "magnetic_order": "none"}, "notes_on_the_results": {"notes": ["The remaining notes are on the crystal's structure and ground state.", "The ground state's band edges weren't searched for again with spin–orbit coupling, so its gap with that may be too wide."]}, "run_times": {"this_property": ["Our DFT code, r²SCAN+rVV10 single point with Bader charges (36 atoms, 80 k-points): 50 s on 16 vCPUs (AMD EPYC)."]}}